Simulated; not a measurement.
{"title": "Co-reactant's ligand exchange, on β-Si₃N₄(0001) with 6.0 NH₂ and 6.0 NH per nm²: first SiCl₄ binds at N–H and loses Cl as HCl; and in this step NH₃ replaces the grafted group's Cl with NH₂, releasing HCl, helped by one NH₃ from the gas, which leaves bound to the hydrogen halide", "sort": "co-reactant's ligand exchange", "process": "Steps of this sort occur in a co-reactant's half-cycle of atomic layer deposition. These molecules and this surface are one of many combinations that were calculated for comparison, and need not be a working process.", "equation": "N–SiCl₃* + NH₃ + NH₃ → N–SiCl₂(NH₂)* + NH₃·HCl", "notation": "A star marks what is bound to the surface. The atoms before a grafted atom count the surface's hydrogens that its ligands have taken, and it may be bonded to more. Energies from the gas include the helping molecule's own adsorption.", "surface": "β-Si₃N₄(0001) with 6.0 NH₂ and 6.0 NH per nm², carrying the product of N–H* + SiCl₄ → N–SiCl₃* + HCl. Its Si atom is bonded to one NH of the face's own", "molecules": ["SiCl₄, silicon tetrachloride", "NH₃, ammonia"], "series": [{"series": "on β-Si₃N₄(0001) with 6.0 NH₂ and 6.0 NH per nm²: first MCl₄ binds at N–H and loses Cl as HCl; and in this step NH₃ replaces the grafted group's Cl with NH₂, releasing HCl, helped by one NH₃ from the gas, which leaves bound to the hydrogen halide", "what_changes": "the central atom M", "here": "Si"}, {"series": "on β-Si₃N₄(0001) with 6.0 NH₂ and 6.0 NH per nm²: first a precursor of Si binds at N–H and loses Cl as HCl; and in this step NH₃ replaces the grafted group's Cl with NH₂, releasing HCl, helped by one NH₃ from the gas, which leaves bound to the hydrogen halide", "what_changes": "the rest of the precursor", "here": "SiCl₄"}, {"series": "on β-Si₃N₄(0001) with 6.0 NH₂ and 6.0 NH per nm²: first SiCl₄ binds at N–H and loses Cl as HCl; and in this step NH₃ replaces the grafted group's Cl with NH₂, releasing HCl, with or without a helper, whose own adsorption counts in energies from the gas", "what_changes": "the helping molecule", "here": "one NH₃ from the gas, which leaves bound to the hydrogen halide"}], "method": {"slab": "The slab was cut from the bulk crystal, with five atomic planes. Its lowest layers are held at the bulk's places, and their cut bonds are capped with H. Its top was annealed with the learned potential PET-MAD-S 1.6, and r²SCAN+rVV10 then chose among several forms. The cell has r²SCAN+rVV10's own lattice constants. The crystal's own narrow channels run straight through the slab, to its held back. For this record DFT relaxed all but the 60 held atoms of the slab's 162 (Si₄₆N₆₉H₄₄Cl₃), in a periodic cell of 13.16 by 13.16 Å at 120° (1.50 nm²) that is 27.5 Å high. Any DFT that went into making the slab beforehand, as for its lattice constants, was done in our DFT code, another plane-wave PAW code.", "dft": "Plane-wave PAW DFT in VASP 6.6.1, with a cutoff of 500 eV, the Γ point alone, Gaussian smearing of 0.01 eV and a dipole correction. Each gas is one molecule in a box, at the same cutoff. The PAW datasets are VASP's Cl_h, H_GW, N_GW_new and Si, whose projectors are applied in real space on slabs. Structures were converged on r²SCAN+rVV10's own forces, to 0.03 eV/Å unless a doubt says otherwise, by our optimiser, in which a learned potential only chooses the next point. Each energy is then a single point from a fresh start, with its total moment held at a whole number. Where a closed shell on a slab had orbitals that polarise easily, or a narrow gap, a start with opposed moments was tried too, and a triplet if that won, if the gap was narrow or, in r²SCAN+rVV10, if one atom had filled and empty levels close together. A molecule with a small gap was tried at other total moments. Other methods began from r²SCAN+rVV10's moments, and on a slab kept an open shell's total. The lowest state is given, and that search can miss a lower one. The values in HSE06-D3(BJ), rev-vdW-DF2 and RPBE are such single points on r²SCAN+rVV10's structures, and not those methods' own minima or saddles. RPBE has no dispersion term, so can put a state that dispersion binds, as it does a large adsorbed molecule, far too high. Short launches in RPBE start each run, seed its spins, and print the charges of r²SCAN+rVV10's orbitals, which they then hold still. Their energies and forces, of which VASP can warn, aren't used.", "search": "Paths were searched with the potential PET-MAD (PET-MAD-S 1.6, learned from r²SCAN without spin), with D3(BJ) added. From 3 choices of reacting atoms it relaxed 224 poses with the bonds half made, tried to climb from 32 of them to saddles, and drove the bonds from 20 other starts, and found 45 paths, repeats included. A second learned potential made 185 further searches for saddles and relaxed 200 poses of the adsorbed gas. The path that is given began as the second potential's proposal. One of the lowest paths was then tried in DFT. Each saddle has a negative curvature in DFT, and was followed down on both sides. A lower path, or another reaction altogether, may exist. Any barrier between the gas and the path's start wasn't searched for in DFT.", "clusters": "A value “on a cluster” is the slab's in HSE06-D3(BJ), plus the named method's less HSE06-D3(BJ)'s on H8Cl3N3Si, which is cut from each structure around the reacting atoms, with H on its 1 cut bonds. A gas is its own cluster. Those runs are PySCF's, all-electron and scalar-relativistic (X2C), with density fitting and no counterpoise correction. The functionals are in x2c-TZVPPall with added diffuse functions, and the VV10 and rVV10 terms are evaluated on densities that were converged without them. CCSD(T) is on restricted Hartree–Fock orbitals in x2c-TZVPPall, with a frozen core, and without the empty natural orbitals that MP2 and HSE06 hardly fill. MP2 adds those orbitals and the step to x2c-QZVPPall with diffuse functions, without extrapolating. Whatever the cluster leaves out, such as most of a molecule's binding by dispersion, stays the hybrid's. As a test of the cut, the change from r²SCAN+rVV10 to HSE06-D3(BJ) in the reaction energy differs by 0.02 eV between cluster and slab, or 15% of that value. In six other cases, ωB97M-V's values on a cluster lay a mean 0.07 eV (6%) from its values on the whole slab in our DFT code, mostly binding more, and 0.19 eV (25%) for one adsorption.", "zero_point_terms": "They are harmonic, from the vibrations of 14 atoms at and around the reacting bonds, with all the others held. Each is for r²SCAN+rVV10's own states, and needn't suit a method whose value is between others. DFT's are from central differences of 0.03 Å, which soften the turning of an X–H, so that a free H₂'s or HF's reads up to about 200i cm⁻¹. "}, "known_errors": ["This sort of step missed our check against measurements. Against 4 measured apparent activation energies, of silanes with silica's OH and of water with Al–CH₃, with zero-point terms added, r²SCAN+rVV10 was off by 0.27 eV on average (31% of their mean size), and too low in 2. On the same structures the error was 0.26 eV (30%) in HSE06-D3(BJ), 0.28 eV (33%) in rev-vdW-DF2, 0.48 eV (56%) in RPBE. Of 5 differences over 0.3 eV between those cases, r²SCAN+rVV10 had the right sign in 3, and was off by 0.45 eV (55%) on average. One reference was measured in supercritical CO₂, and one is our slope through two measured rates. No barrier of a metal precursor, or on a nitride, was checked. As a rough test of energies, one molecule's ligand exchanges in r²SCAN+rVV10 released this share of a whole cycle's measured heat, which includes the film's condensation: 72% for Al₂O₃. These checks, and any counts of repeated searches, are from calculations in our DFT code, another code. On our DFT code's structures for 81 cases, VASP's barriers and energies differed from that code's by a mean 0.016 eV in r²SCAN+rVV10 (1.4% of their mean size), by 0.009 eV or less in HSE06-D3(BJ) and RPBE (under 1%), and by 0.031 eV in rev-vdW-DF2 (3%). In the 38 quickest of 64 cases that were repeated whole, r²SCAN+rVV10's values differed by a median 0.013 eV (1%). But three of those searches ended with another path or site, and had values up to fourfold, or 1.5 eV, apart.", "In 97 random steps of this kind, searched with one potential, a second search with twice the tries found a path more than 0.1 eV lower, or one with no barrier, in 16, where barriers averaged 0.9 eV. Three slower ones hadn't ended, and neither search can find a mechanism that wasn't among its routes.", "In our DFT code, a finer k-mesh moved barriers and reaction energies by under 0.01 eV on average (under 1%), and by 0.17 eV at most.", "Energies are electronic ones, extrapolated to no smearing, with no zero-point, thermal or entropy terms and no spin–orbit coupling. They hold for this slab and coverage, and the slab's size wasn't varied for this case."], "reacting_bonds": {"site_and_mechanism": "at the grafted Si, with NH₃ taking the proton", "bonds_to_form": ["Si159–N163"], "bonds_to_break": ["N163–H164", "Si159–Cl162"], "pairs_that_the_search_drew_together": ["H164–N167", "H164–Cl162"]}, "outcome": "Two saddles were found on the path. The path's largest rise is from the path's end to the products apart.", "values": [{"quantity": "barrier", "definition": "The energy of saddle 1 less that of the adsorbed complex. It's the path's largest rise from a minimum to a later saddle. The path itself starts 0.37 eV above the latter, and no barrier between those two was calculated.", "eV": null}, {"quantity": "saddle's energy from the gas", "definition": "The energy of saddle 1 less that of the reactants apart. It's negative where the saddle lies below the gas's level.", "eV": {"r²SCAN+rVV10": -0.12, "CCSD(T) on a cluster": 0.01, "HSE06-D3(BJ)": -0.04, "rev-vdW-DF2": -0.04, "ωB97M-V on a cluster": -0.05}, "zero_point_term_to_add_eV": {"r²SCAN+rVV10": 0.16}}, {"quantity": "reverse barrier", "definition": "The energy of saddle 1 less that of the path's end. It's the largest such rise on the way back from the path's end.", "eV": {"CCSD(T) on a cluster": 0.81, "HSE06-D3(BJ)": 0.97, "RPBE": 0.83, "ωB97M-V on a cluster": 0.85}, "zero_point_term_to_add_eV": {"r²SCAN+rVV10": -0.03}}, {"quantity": "largest rise", "definition": "Each method's own largest rise from one state to a later one, between the reactants and the products, among the states that it calculated. In r²SCAN+rVV10 it's from the path's end to the products apart.", "eV": null}, {"quantity": "adsorption energy", "definition": "The energy of the adsorbed complex less that of the reactants apart. It's negative where the gas binds. In that state Si159–N163 formed already, though none of the step's bonds has parted. Only places near the reacting sites were searched.", "eV": {"r²SCAN+rVV10": -0.85, "HSE06-D3(BJ)": -0.82, "rev-vdW-DF2": -0.8, "RPBE": 0.0, "ωB97M-V on a cluster": -0.78}, "zero_point_term_to_add_eV": {"r²SCAN+rVV10": 0.24}}, {"quantity": "reaction energy", "definition": "The energy of the products apart less that of the reactants apart. It's negative where the step releases energy. The surface after was relaxed from this path's end, and may not be in its lowest form.", "eV": {"r²SCAN+rVV10": -0.12, "CCSD(T) on a cluster": 0.04, "HSE06-D3(BJ)": -0.08, "rev-vdW-DF2": -0.1, "RPBE": 0.02, "ωB97M-V on a cluster": 0.01}, "agreement": "The slab's 3 methods with dispersion agree on the sign, and span 0.04 eV, or 33% of r²SCAN+rVV10's value. CCSD(T) on a cluster has the opposite sign to r²SCAN+rVV10.", "zero_point_term_to_add_eV": {"r²SCAN+rVV10": 0.03}}, {"quantity": "reaction energy to the lowest product found", "definition": "The same equation's energy, to the lowest product of a separate search over sites and conformers, which a learned potential proposed and DFT relaxed. No path to that product was calculated. This case's series take this value. Its route or site, before it relaxed: at the grafted Si, with NH₃ taking the proton. In it Si159 is bonded to N134, N163, Cl160 and Cl162; N163 is bonded to H166, H165 and Si159.", "eV": {"r²SCAN+rVV10": -0.19, "HSE06-D3(BJ)": -0.14, "rev-vdW-DF2": -0.16, "RPBE": -0.05}, "agreement": "The slab's 3 methods with dispersion agree on the sign, and span 0.05 eV, or 26% of r²SCAN+rVV10's value. RPBE, without dispersion, has the same sign as r²SCAN+rVV10."}, {"quantity": "reaction energy before anything leaves", "definition": "The energy of the path's end less that of the reactants apart.", "eV": {"r²SCAN+rVV10": -1.06, "CCSD(T) on a cluster": -0.81, "HSE06-D3(BJ)": -1.02, "rev-vdW-DF2": -0.97, "RPBE": -0.1, "ωB97M-V on a cluster": -0.91}, "agreement": "The slab's 3 methods with dispersion agree on the sign, and span 0.09 eV, or 8% of r²SCAN+rVV10's value. RPBE, without dispersion, has the same sign as r²SCAN+rVV10.", "zero_point_term_to_add_eV": {"r²SCAN+rVV10": 0.19}}, {"quantity": "desorption energy of what leaves", "definition": "The energy of the products apart less that of the path's end. It includes the surface's relaxation afterwards, and no barrier to it was searched for.", "eV": {"CCSD(T) on a cluster": 0.84, "HSE06-D3(BJ)": 0.94, "rev-vdW-DF2": 0.87, "RPBE": 0.12, "ωB97M-V on a cluster": 0.91}, "zero_point_term_to_add_eV": {"r²SCAN+rVV10": -0.17}}], "rate_constants": {"about": "log₁₀ of rates in s⁻¹ over one saddle at one site, by harmonic transition-state theory. Each takes its method's energies, and r²SCAN+rVV10's quantum vibrations of the atoms that the zero-point terms cover, with those under 50 cm⁻¹ raised to that. The spread is that of the methods with dispersion. It isn't the whole error, since tunnelling, other paths, anharmonic motion and the other atoms' entropy are left out. None is given where a barrier is too low for the theory, or from a molecule that the method binds by under 3kT. They haven't been checked against measurements, and aren't rates of growth or etching.", "tables": [{"of": "Backwards from the path's end over saddle 1. The molecule can desorb instead, so this doesn't rank gases by how readily they react.", "rates": [{"celsius": 100, "log10_per_second": {"r²SCAN+rVV10": 1.4, "CCSD(T) on a cluster": 3.0, "HSE06-D3(BJ)": 0.8, "rev-vdW-DF2": 1.4, "RPBE": null, "ωB97M-V on a cluster": 2.5}, "spread_in_decades": 2.2}, {"celsius": 200, "log10_per_second": {"r²SCAN+rVV10": 4.2, "CCSD(T) on a cluster": 5.4, "HSE06-D3(BJ)": 3.8, "rev-vdW-DF2": 4.2, "RPBE": null, "ωB97M-V on a cluster": 5.0}, "spread_in_decades": 1.6}, {"celsius": 300, "log10_per_second": {"r²SCAN+rVV10": 6.1, "CCSD(T) on a cluster": 7.1, "HSE06-D3(BJ)": 5.7, "rev-vdW-DF2": 6.0, "RPBE": null, "ωB97M-V on a cluster": 6.7}, "spread_in_decades": 1.4}, {"celsius": 400, "log10_per_second": {"r²SCAN+rVV10": 7.4, "CCSD(T) on a cluster": 8.2, "HSE06-D3(BJ)": 7.1, "rev-vdW-DF2": 7.4, "RPBE": null, "ωB97M-V on a cluster": 7.9}, "spread_in_decades": 1.1}]}]}, "notes": ["Where two minima follow each other on the path, the saddle between them wasn't located. They can differ in conformation or in bonding.", "DFT's first path began with a bond already parted or formed, and the way there raised its top to -0.07 eV from the reactants apart in r²SCAN+rVV10. It then tried the proposed paths that start whole and whose saddles lay below that. This record gives the second path. The first's last energy is -0.19 eV.", "HSE06-D3(BJ)'s exact exchange is on VASP's coarser grid (PRECFOCK = Fast). "], "states": {"about": "All of these are r²SCAN+rVV10's, unless a key names another method. An atom's number is its place in the cell, and a bonded neighbour is any atom within about 1.3 times the sum of the covalent radii, which at a saddle can be a mere contact. Energies count from the surface before the step, with any arriving gas far away. An imaginary wavenumber is from DFT's curvature along a direction that the optimiser's model gave, so its size is roughly a lower limit. Stiff vibrations are the harmonic ones above 1300 cm⁻¹, of the atoms around the reacting bonds alone. A slab's gap and edges are those of the whole thin slab at its k-points, surface states and underside included, so they aren't the material's own. Where a molecule has no bound empty level, its LUMO is a state of its box. The dipole is the whole cell's, and is positive where its positive end is on top. Bader's charges are from VASP's smooth valence density, in basins that critic2 found, and in tests lay up to 0.23 e from those of our DFT code (about 6% of Si's, and 10% of H's). ", "in_order": [{"state": "the surface before the step", "is": "a minimum", "lengths_Å": {"Si159–Cl162": 2.05}, "stiff_vibrations_per_cm": [2984], "bonded_neighbours_Å": {"Si159": "N134 1.66, Cl162 2.05, Cl161 2.05, Cl160 2.05", "Cl162": "Si159 2.05"}, "bader_charges_e": {"Si159": 2.95, "Cl162": -0.76}, "gap_eV": {"r²SCAN+rVV10": 3.91, "HSE06-D3(BJ)": 4.44}, "band_edges_from_the_vacuum_eV": {"r²SCAN+rVV10": {"highest_filled": -4.87, "lowest_empty": -0.96}, "HSE06-D3(BJ)": {"highest_filled": -5.5, "lowest_empty": -1.06}}, "dipole_e_Å": 0.23}, {"state": "the first arriving gas", "is": "a molecule of NH₃", "lengths_Å": {"N163–H164": 1.01}, "stiff_vibrations_per_cm": [1663, 1665, 3449, 3570, 3574], "bonded_neighbours_Å": {"N163": "H165 1.01, H164 1.01, H166 1.01", "H164": "N163 1.01"}, "bader_charges_e": {"N163": -1.23, "H164": 0.41}, "homo_lumo_gap_eV": {"r²SCAN+rVV10": 6.21, "HSE06-D3(BJ)": 6.75}}, {"state": "the second arriving gas", "is": "a molecule of NH₃", "stiff_vibrations_per_cm": [1663, 1665, 3449, 3570, 3574], "bonded_neighbours_Å": {"N167": "H169 1.01, H168 1.01, H170 1.01"}, "bader_charges_e": {"N167": -1.23}, "homo_lumo_gap_eV": {"r²SCAN+rVV10": 6.21, "HSE06-D3(BJ)": 6.75}}, {"state": "the adsorbed complex", "is": "a minimum off the path, the lowest that was found with the gas whole, which may lie at another site", "energy_eV": -0.85, "lengths_Å": {"N163–H164": 1.04, "H164–N167": 1.93, "N163–Si159": 1.94, "H165–N150": 2.01}, "bonded_neighbours_Å": {"N150": "H153 1.01, H156 1.02, Si91 1.73", "Si159": "N134 1.70, N163 1.94, Cl160 2.13, Cl161 2.14, Cl162 2.20", "N163": "H166 1.02, H164 1.04, H165 1.04, Si159 1.94", "H164": "N163 1.04", "H165": "N163 1.04", "N167": "H170 1.01, H169 1.02, H168 1.02"}, "bader_charges_e": {"N150": -1.65, "Si159": 2.95, "N163": -1.53, "H164": 0.53, "H165": 0.51, "N167": -1.27, "sum over the atoms from the gas": 0.02}, "gap_eV": {"r²SCAN+rVV10": 3.87, "HSE06-D3(BJ)": 4.37}, "dipole_e_Å": 0.36}, {"state": "the path's start", "is": "a minimum", "energy_eV": -0.48, "lengths_Å": {"Si159–N163": 4.99, "N163–H164": 1.02, "Si159–Cl162": 2.04, "H164–N167": 2.36, "H164–Cl162": 3.08}}, {"state": "saddle 1", "is": "a saddle", "energy_eV": -0.12, "lengths_Å": {"Si159–N163": 2.76, "N163–H164": 1.02, "Si159–Cl162": 2.06, "H164–N167": 2.13, "H164–Cl162": 3.12}, "angles_deg": {"H164–N163–Si159": 123, "Cl162–Si159–N163": 73}, "bonded_neighbours_Å": {"Si159": "N134 1.68, Cl162 2.06, Cl161 2.07, Cl160 2.10", "Cl162": "Si159 2.06", "N163": "H166 1.01, H165 1.02, H164 1.02", "H164": "N163 1.02", "N167": "H168 1.01, H170 1.02, H169 1.02"}, "bader_charges_e": {"Si159": 2.93, "Cl162": -0.75, "N163": -1.29, "H164": 0.48, "N167": -1.29}, "gap_eV": {"r²SCAN+rVV10": 3.72, "HSE06-D3(BJ)": 4.31}, "dipole_e_Å": 0.29}, {"state": "intermediate 1", "is": "a minimum", "energy_eV": -0.58, "lengths_Å": {"Si159–N163": 1.95, "N163–H164": 1.04, "Si159–Cl162": 2.12, "H164–N167": 3.06, "H164–Cl162": 2.84}}, {"state": "intermediate 2", "is": "a minimum", "energy_eV": -0.53, "lengths_Å": {"Si159–N163": 1.87, "N163–H164": 1.11, "Si159–Cl162": 2.31, "H164–N167": 1.62, "H164–Cl162": 2.81}}, {"state": "saddle 2", "is": "a saddle", "energy_eV": -0.51, "lengths_Å": {"Si159–N163": 1.83, "N163–H164": 1.24, "Si159–Cl162": 2.36, "H164–N167": 1.37, "H164–Cl162": 2.86}, "angles_deg": {"H164–N163–Si159": 114, "Cl162–Si159–N163": 80}, "imaginary_wavenumber_per_cm": 562, "bonded_neighbours_Å": {"Si159": "N134 1.70, N163 1.83, Cl160 2.09, Cl161 2.22, Cl162 2.36", "Cl162": "Si159 2.36", "N163": "H166 1.02, H165 1.02, H164 1.24, Si159 1.83", "H164": "N163 1.24", "N167": "H168 1.02, H170 1.02, H169 1.05"}, "bader_charges_e": {"Si159": 2.95, "Cl162": -0.77, "N163": -1.53, "H164": 0.54, "N167": -1.29}, "gap_eV": {"r²SCAN+rVV10": 3.66, "HSE06-D3(BJ)": 4.11}, "dipole_e_Å": 0.65}, {"state": "the path's end", "is": "a minimum", "energy_eV": -1.06, "lengths_Å": {"Si159–N163": 1.71, "N163–H164": 1.76, "Si159–Cl162": 4.64, "H164–N167": 1.07, "H164–Cl162": 3.46}, "bonded_neighbours_Å": {"Si159": "N134 1.67, N163 1.71, Cl160 2.07, Cl161 2.07", "Cl162": "none", "N163": "H166 1.02, H165 1.04, Si159 1.71", "H164": "N167 1.07", "N167": "H168 1.02, H170 1.02, H164 1.07, H169 1.10"}, "bader_charges_e": {"Si159": 3.0, "Cl162": -0.82, "N163": -1.7, "H164": 0.56, "N167": -1.32}, "gap_eV": {"r²SCAN+rVV10": 3.89, "HSE06-D3(BJ)": 4.33}, "dipole_e_Å": 0.09}, {"state": "the surface after the step", "is": "a minimum", "lengths_Å": {"Si159–N163": 1.7}, "stiff_vibrations_per_cm": [1330, 1576, 2998, 3475, 3611], "bonded_neighbours_Å": {"Si159": "N134 1.67, N163 1.70, Cl161 2.06, Cl160 2.07", "N163": "H166 1.01, H165 1.02, Si159 1.70"}, "bader_charges_e": {"Si159": 3.01, "N163": -1.68}, "gap_eV": {"r²SCAN+rVV10": 3.92, "HSE06-D3(BJ)": 4.4}, "band_edges_from_the_vacuum_eV": {"r²SCAN+rVV10": {"highest_filled": -4.73, "lowest_empty": -0.81}, "HSE06-D3(BJ)": {"highest_filled": -5.35, "lowest_empty": -0.95}}, "dipole_e_Å": 0.35}, {"state": "the leaving gas", "is": "a molecule of NH₄Cl", "lengths_Å": {"H164–N167": 1.58, "H164–Cl162": 1.38}, "stiff_vibrations_per_cm": [1651, 1654, 1749, 3455, 3582, 3584], "bonded_neighbours_Å": {"Cl162": "H164 1.38", "H164": "Cl162 1.38", "N167": "H170 1.01, H168 1.01, H169 1.01"}, "bader_charges_e": {"Cl162": -0.56, "H164": 0.43, "N167": -1.19}, "homo_lumo_gap_eV": {"r²SCAN+rVV10": 6.24, "HSE06-D3(BJ)": 6.58}}]}, "structures": {"about": "Positions in Å of the reacting groups and the atoms that hold them, with the vacuum along +z. The slab is periodic in its plane, so two bonded atoms may be printed a cell apart. The minima and saddles are r²SCAN+rVV10's.", "the path's start": "N134 1.94 8.86 14.39; Si159 2.18 8.97 16.03; Cl160 4.09 8.44 16.58; Cl161 1.88 10.85 16.79; Cl162 0.93 7.71 17.04; N163 -2.59 9.05 17.48; H164 -2.04 8.23 17.70; H165 -1.93 9.81 17.34; H166 -3.11 9.29 18.33; N167 -2.06 6.03 16.83; H168 -2.99 5.92 17.22; H169 -2.16 6.68 16.05; H170 -1.81 5.14 16.43", "saddle 1": "N134 1.95 8.89 14.46; Si159 2.31 9.13 16.08; Cl160 4.27 9.85 16.32; Cl161 1.40 10.72 17.06; Cl162 2.57 7.34 17.07; N163 -0.20 8.28 16.86; H164 -0.54 7.32 16.72; H165 0.01 8.37 17.85; H166 -0.98 8.89 16.68; N167 -2.11 5.90 16.57; H168 -2.65 5.96 17.42; H169 -2.42 6.66 15.96; H170 -2.37 5.04 16.10", "saddle 2": "N134 1.89 8.89 14.50; Si159 2.27 8.99 16.15; Cl160 4.26 9.09 16.77; Cl161 2.02 11.17 16.48; Cl162 2.39 6.64 16.37; N163 1.05 8.75 17.49; H164 0.05 8.09 17.15; H165 1.47 8.16 18.21; H166 0.78 9.64 17.91; N167 -0.98 7.28 16.78; H168 -1.67 7.12 17.51; H169 -1.48 7.65 15.93; H170 -0.57 6.38 16.55", "the path's end": "N134 1.91 8.83 14.39; Si159 2.01 9.00 16.04; Cl160 3.83 9.76 16.65; Cl161 0.64 10.36 16.81; Cl162 2.03 4.43 16.84; N163 1.62 7.55 16.86; H164 -0.09 7.16 16.67; H165 1.99 6.62 16.56; H166 1.76 7.58 17.86; N167 -1.12 6.90 16.54; H168 -1.62 7.07 17.41; H169 -1.56 7.49 15.73; H170 -1.16 5.90 16.33"}, "run_times": ["search for the lowest product with the learned potential PET-MAD and D3(BJ), 2 runs (164 to 170 atoms): 582 to 688 s each on 16 vCPUs (AMD EPYC).", "first guesses at the step's saddles with the learned potential PET-MAD and D3(BJ), 2 runs (164 to 170 atoms): 520 to 1,106 s each on 16 vCPUs (AMD EPYC, Intel Xeon).", "relaxations with a learned potential, and not DFT, 3 runs (162 to 170 atoms): 24 to 56 s each on one shared H100.", "checks of the proposed structures with the learned potential PET-MAD and D3(BJ), 3 runs (164 to 170 atoms): 46 to 942 s each on 8 vCPUs (AMD EPYC, Intel Xeon).", "search for the step's paths with the learned potential PET-MAD and D3(BJ) (170 atoms): 19,844 s on 16 vCPUs (AMD EPYC).", "searches for saddles and their ends with a learned potential, and not DFT, 3 runs (170 atoms): 34 to 194 s each on one shared H100.", "single points of a molecule or a capped cluster in HSE06-D3(BJ), ωB97M-V, r²SCAN+rVV10, in a triple-zeta basis, in PySCF, 8 runs (4 to 15 atoms): 7 to 111 s each on 8 vCPUs (Intel Xeon).", "CCSD(T) of a molecule or a capped cluster in a triple-zeta basis, with MP2 in a quadruple-zeta one, in PySCF, 4 runs (4 to 9 atoms): 7 to 56 s each on 8 vCPUs (Intel Xeon).", "CCSD(T) of a molecule or a capped cluster in a triple-zeta basis, with MP2 in a quadruple-zeta one, in PySCF, 4 runs (15 atoms): 214 to 380 s each on 16 vCPUs (AMD EPYC, Intel Xeon)."]}